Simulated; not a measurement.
{"formula": "Y5Ga2", "space_group": "C2/c", "property": "magnetic ordering temperature, exchange couplings and magnons", "method": {"name": "r²SCAN linear response, with a classical Monte Carlo", "program": "The DFT code and UppASD 6.0.2"}, "notes": ["The spins are turned slightly, with all the electrons free to relax, and the energy is mapped on E = −Σ J e·e over pairs of unit vectors, so a positive J favours parallel spins.", "The Curie–Weiss temperature is much rougher than an ordering temperature, and can have the wrong sign where couplings compete.", "A coupling's neighbours are the number of such pairs that an atom of its first site has, on average.", "An element's sites are numbered as they come in the structure.", "The remaining notes are on the crystal's structure and ground state.", "r²SCAN can give a metal moments that are too large, or that the real one lacks, and can choose the wrong order."], "caution": "Some of these results are doubtful; see the notes after them.", "structure": {"cell": {"a": 16.196, "b": 6.315, "c": 7.867, "beta": 96.9}, "sites": [["Y", "4e", 0, 0.1067, 0.25], ["Y", "8f", 0.0926, 0.3773, 0.92], ["Y", "8f", 0.2218, 0.0687, 0.3255], ["Ga", "8f", 0.1058, 0.1926, 0.5792]], "relaxed_in": "r²SCAN", "starting_structure": "a calculated one from the Alexandria database"}, "values": {"curie_temperature_K": 206, "mean_field_temperature_K": 319, "curie_weiss_temperature_K": 313, "model_keeps_the_order": true, "magnon_bandwidth_meV": null, "mean_spins_with_what_they_induce_μB": {"Y1": 0.55, "Y2": 0.67, "Y3": 0.53}, "chief_couplings": [{"pair": "Y3–Y3", "distance_Å": 3.53, "neighbours": 2, "J_meV": 14.0}, {"pair": "Y3–Y3", "distance_Å": 3.61, "neighbours": 1, "J_meV": 8.5}, {"pair": "Y1–Y3", "distance_Å": 3.58, "neighbours": 2, "J_meV": 5.1}, {"pair": "Y1–Y2", "distance_Å": 3.59, "neighbours": 2, "J_meV": 10.6}, {"pair": "Y1–Y2", "distance_Å": 3.59, "neighbours": 2, "J_meV": 4.3}, {"pair": "Y1–Y2", "distance_Å": 3.76, "neighbours": 2, "J_meV": 14.4}, {"pair": "Y2–Y3", "distance_Å": 3.61, "neighbours": 1, "J_meV": 10.1}, {"pair": "Y2–Y3", "distance_Å": 3.64, "neighbours": 1, "J_meV": -2.1}, {"pair": "Y2–Y3", "distance_Å": 3.78, "neighbours": 1, "J_meV": 11.6}, {"pair": "Y2–Y2", "distance_Å": 3.77, "neighbours": 1, "J_meV": 11.6}, {"pair": "Y2–Y2", "distance_Å": 4.23, "neighbours": 2, "J_meV": 9.2}]}, "ground_state": {"method": "r²SCAN", "program": "dft", "energy_above_hull_meV_per_atom": 24, "magnetic_order": "ferromagnetic"}, "notes_on_the_results": {"notes": ["No d or f shell in it has a moment of over 0.25 μB, so the model takes the atoms with the largest moments for its spins. Such moments needn't act as rigid spins, so its temperatures may be far off.", "In this calculation it is a metal.", "All of one atom's couplings add up to: Y1 +89.7, Y2 +91.2, Y3 +63.6 meV. The model fades them out between 12 and 24 Å, and each sum is of the faded ones, though the chief couplings are given whole. Couplings that aren't listed change these sums markedly.", "Cooled in UppASD, the model ends in a spiral or canted state, 0.08 meV per spin below this order. That gain is only 0.2% of the cooled state's energy. In that state the Y1–Y2 pairs at 3.59 Å that are parallel in this order have a mean cosine of +0.95, and the Y2–Y2 pairs at 3.73 Å that are parallel in this order have a mean cosine of +0.83. That is so near to this order that it counts as the same. But the DFT code, with all the couplings that its k-mesh gives and none faded out, warned that the order is unstable. So it is doubtful that the order holds, though the model keeps it.", "Moments this small change their size as they turn, which the model leaves out, so the temperatures may be wrong by a factor of two or more. Couplings that oppose this order cancel 38% of those that favour it. The Monte Carlo's figure is sensitive to errors in that share.", "Since this order isn't stable in the model, it has no magnons.", "The response is on a k-mesh of 288 points, with a smearing of 0.1 eV.", "A metal's distant couplings converge slowly. In our test on 142 metals of up to 16 atoms, by the force theorem, a k-mesh 1.5 times as fine, with the couplings faded out by 36 Å, changed the mean-field temperature by a median 1%. It changed those stiffnesses and magnon speeds that we would give as values by a median 3%, and one in ten by over 14%, and it reversed the order's stability against small turns in 9 of the metals."]}, "run_times": {"this_property": ["r²SCAN single point (14 atoms, 48 k-points, spin-polarised, light settings): 11 s on 16 vCPUs (AMD EPYC).", "r²SCAN single point with exchange couplings (14 atoms, 288 k-points, spin-polarised): 39 min on 60 vCPUs (Intel Xeon).", "UppASD, classical Heisenberg Monte Carlo temperature scan with the model's ground state (10 spins and 7,212 couplings per cell, supercells of some thousands of spins): 7.1 min on 4 vCPUs (Intel Xeon).", "Together these used 39 vCPU-hours."]}}